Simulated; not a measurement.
{"formula": "SrNi2", "space_group": "C2/m", "property": "optical response and colour of a metal", "method": {"name": "r²SCAN", "program": "dft", "known_error": "In our tests on 21 metals, its reflectance near 633 nm missed the measured one by 4 percentage points in the median, but by 19 to 28 in copper, TiN and AuAl₂, and in an earlier test by 38 in VN."}, "notes": ["The spectrum is that of independent particles, without local fields or spin–orbit coupling. The free electrons' damping isn't calculated, but taken as 0.1 eV. The transitions between bands are smeared by 0.1 eV, and their lifetimes, which would smooth peaks and dips, are left out.", "A reflectance is a flat surface's at normal incidence, and the colour is that of its mirror reflection in daylight. They and ε are means over polarisations. The film is free-standing and has that mean ε, and the sunlight is AM1.5G. The sphere is far smaller than the wavelength, and a value for a range is a mean over photon energy.", "The lowest plasmon is taken as the first energy at which ε₁ rises through zero with an ε₂ under 2, or under 5 if that zero is sharp. The strongest peak of energy loss can lie far higher. Over 8 eV ε₁ often grazes zero, so the plasmon can be many eV wide, and another zero could have counted. Its energy hasn't been tested against measurement."], "values": {"unscreened_plasma_energy_of_free_electrons_eV": 2.67, "least_unscreened_plasma_energy_over_polarisations_eV": 1.61, "polarisation_of_plasmon_and_onset": "in the direction in which the crystal conducts best", "lowest_plasmon_eV": 8.35, "interband_onset_eV": null, "reflectance_percent": {"450 nm": 52, "550 nm": 51, "633 nm": 54, "650 nm": 55}, "permittivity_at_633_nm": {"ε1": -1.9, "ε2": 15}, "interband_ε2": {"0.5 eV": 64, "0.75 eV": 45, "1 eV": 37, "1.25 eV": 25, "1.5 eV": 19, "2 eV": 14, "3 eV": 9.7, "5 eV": 4.7}, "plasmonic_quality_−ε1/ε2_at_633_nm": 0.13, "colour_CIELAB": {"L*": 77, "a*": 2, "b*": 0, "C*": 2}, "sunlight_absorbed_by_an_opaque_piece_percent": 44, "daylight_through_a_10_nm_film_percent": 32, "width_of_hyperbolic_range_eV": 0.0, "absorption_of_a_small_sphere_in_water_um2_per_um3": {"400 to 700 nm": 19, "700 to 1350 nm": 4.7}, "mean_interband_ε2_from_800_to_2500_nm": 36}, "structure": {"cell": {"a": 10.857, "b": 4.025, "c": 5.776, "beta": 113.47}, "sites": [["Sr", "4i", 0.1079, 0, 0.3023], ["Ni", "4i", 0.213, 0, 0.8949], ["Ni", "4i", 0.398, 0, 0.3]], "relaxed_in": "r²SCAN", "starting_structure": "a calculated one from the Alexandria database"}, "ground_state": {"method": "r²SCAN", "program": "dft", "energy_above_hull_meV_per_atom": 105, "magnetic_order": "none"}, "notes_on_the_results": {"notes": ["The free electrons' plasma energy is 2.67 eV (3.2 at 56° from c, 3.0 along b and 1.6 at 33° from a). The plasmon is given for light polarised in the direction in which the crystal conducts best. That polarisation's ε₁ first rises through zero at 0.36 eV, but with an ε₂ of 93 that is too damped to count as a plasmon. The lowest zero that is sharp, or has little loss, is the plasmon at 8.35 eV.", "Up to 8 eV, the mean ε₂ of the transitions between bands has a local peak of 64 at 0.5 eV. For light polarised in the direction in which the crystal conducts best, the ε₂ of the transitions between bands is already over 1 at 0.3 eV, the lowest energy that is looked at, so no onset is given. A clear window, in which it stays under 1 just above the plasmon, is looked for only where the plasmon lies under 5 eV.", "At 633 nm, by axis, ε is −8.1 + 13i along b, −5.9 + 18i at 51° from c and 8.1 + 13i at 28° from a. Depending on the polarisation, the reflectance runs from 41 to 62%, a contrast of 21 points.", "The absorption of a small sphere of it in water has no strong, clear peak between 0.5 and 5 eV, but rises to 114 μm² per μm³ by 5 eV. The sphere's plasmon needs ε₁ near −3.5 and a small ε₂.", "From 0.56 eV to 3.86 eV, ε₁ is negative for one polarisation and positive for another, and that is the widest of several such stretches. But to count as hyperbolic it has to be larger in size than ε₂ in both, and no such range is 0.05 eV wide. Within that stretch it comes nearest at 1.68 eV, where ε is −12 + 18i along b and 11 + 12i at 31° from a."]}, "run_times": {"this_property": ["r²SCAN single point with independent-particle optics (6 atoms, 576 k-points, 111 bands, k·p interpolation between the k-points): 2.0 min on 4 vCPUs (Intel Xeon)."]}}